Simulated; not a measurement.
{"material": "amorphous Tm₀.₇Al₀.₃O₀.₉₁N₀.₃₉ on GaN", "family": "amorphous insulators on GaN and silicon carbide", "design": {"channel": "GaN", "host": "Tm", "guest": "Al", "share": 0.3, "nitrogen": 0.3}, "what": "one periodic stack of amorphous Tm₀.₇Al₀.₃O₀.₉₁N₀.₃₉ and GaN(0001), with two interfaces", "formula": "Al15Ga120Tm35H18N142O51", "method": "Quenched from the melt with the learned potential PET-MAD, and partly relaxed in r²SCAN (our DFT code) with the channel's inner planes held. The barriers use this stack's line-up, HSE06 edges for the channel, and dielectric-dependent PBE0 edges for the vibrating glass. The channel is two mirrored halves, whose backs are capped with hydrogen and face each other across a gap.", "check_against_measurements": {"summary": "Barriers for holes were compared with 18 photoemission values from three groups, mostly of simple oxides on GaN. A change of insulator within one group's values was 0.63 eV off, against 1.03 eV for predicting no change, but among the metal oxides alone it was hardly better than predicting no change. Barriers for electrons failed the same check (1.6 eV off, no better than no change), and oxynitrides, the interface's own dipole and the other properties are unchecked.", "properties": {"barrier for holes": {"bar": "missed, with an error in a change of 0.63 eV, where 0.5 was allowed and predicting no change gives 1.03", "least_change_taken_as_resolved": "0.65 eV"}}, "failed": {"barrier for electrons": "an error in a change of 1.63 eV, against a bar of 0.50 and 1.60 for predicting no change"}}, "known_limit": "Against 12 measured cases on GaN and SiC, ten of this method's conduction edges were within about 0.8 eV, as often high as low. MgO's was about 3 eV too low, and that of an oxide of Al and Ti 1.5 eV too high. So a change in the barrier for electrons between insulators was no better than predicting none. Where our DFT code holds a lanthanide's 4f shell in the core, it uses pslibrary's PAW files with an added f projector. That projector was set by agreement with VASP, so a repeat in VASP isn't wholly independent.", "caveats": ["The learned potential treated Tm as Lu. DFT has Tm with its 4f shell in the core, so the edges leave out any 4f levels.", "By our own rule, a cell is partly crystallised if its cations' strongest Bragg peak is over half a perfect crystal's. Glassy ones have 0.15 to 0.4 of it, and some lie between.", "The hybrid's gaps of these glasses can miss those of real films by about 2 eV either way. Silica's is 9.9 eV against a measured 8.9 (Afanas'ev and Stesmans, 2000), and MgO's barriers on GaN are 2.3 eV for holes and 0.1 for electrons, against a measured 1.2 and 2.8 (Supardan and colleagues, 2019)."], "quench_ps": 13.8, "partly_crystallised": false, "strongest_bragg_peak_of_the_cations": 0.227, "barriers_ev": {"electrons": 1.354, "holes": -0.306}, "r2scan_gap_at_one_k_point_ev": 1.382, "largest_force_left_ev_angstrom": 0.071, "structure_from_learned_potential": {"lattice_angstrom": [[9.567, 5.524, 0.0], [-9.567, 5.524, 0.0], [0.0, 0.0, 46.68]], "sites_fractional": [["Ga", 0.9996, 0.5055, 0.6028], ["Ga", 0.1672, 0.8357, 0.6009], ["Ga", 0.9979, 0.0059, 0.5967], ["Ga", 0.1649, 0.3367, 0.6026], ["Ga", 0.3306, 0.6711, 0.6023], ["Ga", 0.3307, 0.1698, 0.6031], ["Ga", 0.4982, 0.5054, 0.5987], ["Ga", 0.6653, 0.8435, 0.6037], ["Ga", 0.4969, 0.003, 0.6002], ["Ga", 0.6638, 0.3371, 0.5997], ["Ga", 0.8315, 0.6709, 0.6], ["Ga", 0.8317, 0.1722, 0.5982], ["N", 0.1653, 0.6687, 0.5876], ["N", 0.3305, 0.0036, 0.5869], ["N", 0.167, 0.1729, 0.5872], ["N", 0.3299, 0.5044, 0.588], ["N", 0.4979, 0.8349, 0.5882], ["N", 0.4962, 0.3366, 0.5872], ["N", 0.6665, 0.6754, 0.5879], ["N", 0.8285, 0.0027, 0.5862], ["N", 0.6628, 0.1695, 0.5866], ["N", 0.8339, 0.5053, 0.5877], ["N", 0.9996, 0.8363, 0.5871], ["N", 0.0013, 0.3405, 0.5878], ["Ga", 0.1666, 0.6667, 0.5456], ["Ga", 0.3328, 0.0007, 0.5454], ["Ga", 0.1683, 0.1687, 0.5453], ["Ga", 0.3322, 0.5006, 0.5456], ["Ga", 0.4999, 0.833, 0.5459], ["Ga", 0.499, 0.3329, 0.5453], ["Ga", 0.667, 0.6686, 0.5455], ["Ga", 0.8315, 0.9994, 0.5446], ["Ga", 0.6656, 0.1666, 0.5449], ["Ga", 0.8341, 0.5007, 0.5455], ["Ga", 0.0005, 0.8331, 0.545], ["Ga", 0.0013, 0.3351, 0.5456], ["N", 0.0, 0.5, 0.5317], ["N", 0.1667, 0.8333, 0.5317], ["N", 0.0, 0.0, 0.5317], ["N", 0.1667, 0.3333, 0.5317], ["N", 0.3333, 0.6667, 0.5317], ["N", 0.3333, 0.1667, 0.5317], ["N", 0.5, 0.5, 0.5317], ["N", 0.6667, 0.8333, 0.5317], ["N", 0.5, 0.0, 0.5317], ["N", 0.6667, 0.3333, 0.5317], ["N", 0.8333, 0.6667, 0.5317], ["N", 0.8333, 0.1667, 0.5317], ["Ga", 0.0, 0.5, 0.4898], ["Ga", 0.1667, 0.8333, 0.4898], ["Ga", 0.0, 0.0, 0.4898], ["Ga", 0.1667, 0.3333, 0.4898], ["Ga", 0.3333, 0.6667, 0.4898], ["Ga", 0.3333, 0.1667, 0.4898], ["Ga", 0.5, 0.5, 0.4898], ["Ga", 0.6667, 0.8333, 0.4898], ["Ga", 0.5, 0.0, 0.4898], ["Ga", 0.6667, 0.3333, 0.4898], ["Ga", 0.8333, 0.6667, 0.4898], ["Ga", 0.8333, 0.1667, 0.4898], ["N", 0.1667, 0.6667, 0.4761], ["N", 0.3333, 1.0, 0.4761], ["N", 0.1667, 0.1667, 0.4761], ["N", 0.3333, 0.5, 0.4761], ["N", 0.5, 0.8333, 0.4761], ["N", 0.5, 0.3333, 0.4761], ["N", 0.6667, 0.6667, 0.4761], ["N", 0.8333, 1.0, 0.4761], ["N", 0.6667, 0.1667, 0.4761], ["N", 0.8333, 0.5, 0.4761], ["N", 0.0, 0.8333, 0.4761], ["N", 1.0, 0.3333, 0.4761], ["Ga", 0.1667, 0.6667, 0.4342], ["Ga", 0.3333, 1.0, 0.4342], ["Ga", 0.1667, 0.1667, 0.4342], ["Ga", 0.3333, 0.5, 0.4342], ["Ga", 0.5, 0.8333, 0.4342], ["Ga", 0.5, 0.3333, 0.4342], ["Ga", 0.6667, 0.6667, 0.4342], ["Ga", 0.8333, 1.0, 0.4342], ["Ga", 0.6667, 0.1667, 0.4342], ["Ga", 0.8333, 0.5, 0.4342], ["Ga", 0.0, 0.8333, 0.4342], ["Ga", 1.0, 0.3333, 0.4342], ["N", 0.0, 0.5, 0.4204], ["N", 0.1667, 0.8333, 0.4204], ["N", 0.0, 0.0, 0.4204], ["N", 0.1667, 0.3333, 0.4204], ["N", 0.3333, 0.6667, 0.4204], ["N", 0.3333, 0.1667, 0.4204], ["N", 0.5, 0.5, 0.4204], ["N", 0.6667, 0.8333, 0.4204], ["N", 0.5, 0.0, 0.4204], ["N", 0.6667, 0.3333, 0.4204], ["N", 0.8333, 0.6667, 0.4204], ["N", 0.8333, 0.1667, 0.4204], ["Ga", 0.0, 0.5, 0.3785], ["Ga", 0.1667, 0.8333, 0.3785], ["Ga", 0.0, 0.0, 0.3785], ["Ga", 0.1667, 0.3333, 0.3785], ["Ga", 0.3333, 0.6667, 0.3785], ["Ga", 0.3333, 0.1667, 0.3785], ["Ga", 0.5, 0.5, 0.3785], ["Ga", 0.6667, 0.8333, 0.3785], ["Ga", 0.5, 0.0, 0.3785], ["Ga", 0.6667, 0.3333, 0.3785], ["Ga", 0.8333, 0.6667, 0.3785], ["Ga", 0.8333, 0.1667, 0.3785], ["N", 0.1667, 0.6667, 0.3648], ["N", 0.3333, 1.0, 0.3648], ["N", 0.1667, 0.1667, 0.3648], ["N", 0.3333, 0.5, 0.3648], ["N", 0.5, 0.8333, 0.3648], ["N", 0.5, 0.3333, 0.3648], ["N", 0.6667, 0.6667, 0.3648], ["N", 0.8333, 1.0, 0.3648], ["N", 0.6667, 0.1667, 0.3648], ["N", 0.8333, 0.5, 0.3648], ["N", 0.0, 0.8333, 0.3648], ["N", 1.0, 0.3333, 0.3648], ["H", 0.3333, 1.0, 0.3429], ["H", 0.1667, 0.1667, 0.3429], ["H", 0.3333, 0.5, 0.3429], ["H", 0.5, 0.8333, 0.3429], ["H", 0.6667, 0.6667, 0.3429], ["H", 0.6667, 0.1667, 0.3429], ["H", 0.8333, 0.5, 0.3429], ["H", 0.0, 0.8333, 0.3429], ["H", 1.0, 0.3333, 0.3429], ["Ga", 0.9982, 0.5082, 0.9952], ["Ga", 0.1695, 0.8338, 0.0045], ["Ga", 0.0024, 0.9972, 0.9971], ["Ga", 0.1574, 0.3425, 0.9997], ["Ga", 0.3455, 0.6786, 0.0031], ["Ga", 0.3314, 0.1753, 0.9991], ["Ga", 0.5036, 0.4969, 0.9958], ["Ga", 0.6721, 0.834, 0.0021], ["Ga", 0.4845, 0.9806, 0.0008], ["Ga", 0.6643, 0.3197, 0.9969], ["Ga", 0.8315, 0.6612, 0.0067], ["Ga", 0.8291, 0.1589, 0.9953], ["N", 0.1694, 0.666, 0.0134], ["N", 0.3289, 0.0053, 0.0138], ["N", 0.1622, 0.172, 0.0125], ["N", 0.337, 0.5035, 0.0123], ["N", 0.5086, 0.8325, 0.0171], ["N", 0.5031, 0.3328, 0.0125], ["N", 0.6653, 0.6622, 0.0139], ["N", 0.8401, 0.0007, 0.0132], ["N", 0.6584, 0.1512, 0.0126], ["N", 0.8294, 0.4934, 0.0131], ["N", 0.0003, 0.8296, 0.0141], ["N", 0.9875, 0.3354, 0.0122], ["Ga", 0.1659, 0.6645, 0.0563], ["Ga", 0.3345, 0.0026, 0.0563], ["Ga", 0.1659, 0.1675, 0.0548], ["Ga", 0.3343, 0.4995, 0.0551], ["Ga", 0.5014, 0.8338, 0.0577], ["Ga", 0.5013, 0.3337, 0.0546], ["Ga", 0.6643, 0.6654, 0.0563], ["Ga", 0.8351, 0.0019, 0.055], ["Ga", 0.6667, 0.1646, 0.0545], ["Ga", 0.8328, 0.4965, 0.0556], ["Ga", 0.0003, 0.8348, 0.0569], ["Ga", 0.997, 0.3328, 0.0543], ["N", 0.0, 0.5, 0.0693], ["N", 0.1667, 0.8333, 0.0693], ["N", 0.0, 0.0, 0.0693], ["N", 0.1667, 0.3333, 0.0693], ["N", 0.3333, 0.6667, 0.0693], ["N", 0.3333, 0.1667, 0.0693], ["N", 0.5, 0.5, 0.0693], ["N", 0.6667, 0.8333, 0.0693], ["N", 0.5, 0.0, 0.0693], ["N", 0.6667, 0.3333, 0.0693], ["N", 0.8333, 0.6667, 0.0693], ["N", 0.8333, 0.1667, 0.0693], ["Ga", 0.0, 0.5, 0.1113], ["Ga", 0.1667, 0.8333, 0.1113], ["Ga", 0.0, 0.0, 0.1113], ["Ga", 0.1667, 0.3333, 0.1113], ["Ga", 0.3333, 0.6667, 0.1113], ["Ga", 0.3333, 0.1667, 0.1113], ["Ga", 0.5, 0.5, 0.1113], ["Ga", 0.6667, 0.8333, 0.1113], ["Ga", 0.5, 0.0, 0.1113], ["Ga", 0.6667, 0.3333, 0.1113], ["Ga", 0.8333, 0.6667, 0.1113], ["Ga", 0.8333, 0.1667, 0.1113], ["N", 0.1667, 0.6667, 0.125], ["N", 0.3333, 1.0, 0.125], ["N", 0.1667, 0.1667, 0.125], ["N", 0.3333, 0.5, 0.125], ["N", 0.5, 0.8333, 0.125], ["N", 0.5, 0.3333, 0.125], ["N", 0.6667, 0.6667, 0.125], ["N", 0.8333, 1.0, 0.125], ["N", 0.6667, 0.1667, 0.125], ["N", 0.8333, 0.5, 0.125], ["N", 0.0, 0.8333, 0.125], ["N", 1.0, 0.3333, 0.125], ["Ga", 0.1667, 0.6667, 0.1669], ["Ga", 0.3333, 1.0, 0.1669], ["Ga", 0.1667, 0.1667, 0.1669], ["Ga", 0.3333, 0.5, 0.1669], ["Ga", 0.5, 0.8333, 0.1669], ["Ga", 0.5, 0.3333, 0.1669], ["Ga", 0.6667, 0.6667, 0.1669], ["Ga", 0.8333, 1.0, 0.1669], ["Ga", 0.6667, 0.1667, 0.1669], ["Ga", 0.8333, 0.5, 0.1669], ["Ga", 0.0, 0.8333, 0.1669], ["Ga", 1.0, 0.3333, 0.1669], ["N", 0.0, 0.5, 0.1806], ["N", 0.1667, 0.8333, 0.1806], ["N", 0.0, 0.0, 0.1806], ["N", 0.1667, 0.3333, 0.1806], ["N", 0.3333, 0.6667, 0.1806], ["N", 0.3333, 0.1667, 0.1806], ["N", 0.5, 0.5, 0.1806], ["N", 0.6667, 0.8333, 0.1806], ["N", 0.5, 0.0, 0.1806], ["N", 0.6667, 0.3333, 0.1806], ["N", 0.8333, 0.6667, 0.1806], ["N", 0.8333, 0.1667, 0.1806], ["Ga", 0.0, 0.5, 0.2226], ["Ga", 0.1667, 0.8333, 0.2226], ["Ga", 0.0, 0.0, 0.2226], ["Ga", 0.1667, 0.3333, 0.2226], ["Ga", 0.3333, 0.6667, 0.2226], ["Ga", 0.3333, 0.1667, 0.2226], ["Ga", 0.5, 0.5, 0.2226], ["Ga", 0.6667, 0.8333, 0.2226], ["Ga", 0.5, 0.0, 0.2226], ["Ga", 0.6667, 0.3333, 0.2226], ["Ga", 0.8333, 0.6667, 0.2226], ["Ga", 0.8333, 0.1667, 0.2226], ["N", 0.1667, 0.6667, 0.2363], ["N", 0.3333, 1.0, 0.2363], ["N", 0.1667, 0.1667, 0.2363], ["N", 0.3333, 0.5, 0.2363], ["N", 0.5, 0.8333, 0.2363], ["N", 0.5, 0.3333, 0.2363], ["N", 0.6667, 0.6667, 0.2363], ["N", 0.8333, 1.0, 0.2363], ["N", 0.6667, 0.1667, 0.2363], ["N", 0.8333, 0.5, 0.2363], ["N", 0.0, 0.8333, 0.2363], ["N", 1.0, 0.3333, 0.2363], ["H", 0.3333, 1.0, 0.2581], ["H", 0.1667, 0.1667, 0.2581], ["H", 0.3333, 0.5, 0.2581], ["H", 0.5, 0.8333, 0.2581], ["H", 0.6667, 0.6667, 0.2581], ["H", 0.6667, 0.1667, 0.2581], ["H", 0.8333, 0.5, 0.2581], ["H", 0.0, 0.8333, 0.2581], ["H", 1.0, 0.3333, 0.2581], ["O", 0.0973, 0.1972, 0.7406], ["N", 0.4047, 0.8694, 0.9652], ["N", 0.1858, 0.6846, 0.6993], ["N", 0.1573, 0.8306, 0.6426], ["Tm", 0.3546, 0.2487, 0.8803], ["O", 0.8744, 0.0022, 0.7778], ["Tm", 0.7282, 0.5441, 0.7199], ["Al", 0.0022, 0.8521, 0.6509], ["O", 0.4935, 0.9391, 0.8595], ["O", 0.1967, 0.1266, 0.7889], ["O", 0.4709, 0.1492, 0.9102], ["O", 0.4696, 0.9846, 0.6395], ["O", 0.6185, 0.3175, 0.8018], ["O", 0.9739, 0.6565, 0.8695], ["Tm", 0.1403, 0.551, 0.7978], ["O", 0.7998, 0.4436, 0.9061], ["Tm", 0.1495, 0.1595, 0.6692], ["Tm", 0.4194, 0.8341, 0.8145], ["N", 0.3307, 0.1611, 0.6436], ["O", 0.9383, 0.1109, 0.6852], ["O", 0.245, 0.0343, 0.8671], ["O", 0.749, 0.4819, 0.762], ["O", 0.064, 0.1319, 0.834], ["Al", 0.5846, 0.427, 0.8277], ["Tm", 0.2332, 0.6883, 0.9429], ["O", 0.2951, 0.5123, 0.7709], ["O", 0.6723, 0.8238, 0.9629], ["Tm", 0.5699, 0.1473, 0.833], ["Al", 0.5346, 0.6445, 0.7181], ["Tm", 0.5844, 0.1669, 0.7247], ["Tm", 0.2914, 0.3886, 0.937], ["N", 0.2276, 0.7681, 0.7772], ["O", 0.6697, 0.3471, 0.6388], ["Tm", 0.1399, 0.9906, 0.8272], ["O", 0.18, 0.3374, 0.6425], ["O", 0.9889, 0.3467, 0.8917], ["Tm", 0.9235, 0.2169, 0.7227], ["N", 0.1677, 0.1897, 0.9102], ["O", 0.3088, 0.6649, 0.6437], ["Al", 0.3289, 0.0011, 0.654], ["Tm", 0.0317, 0.1898, 0.8762], ["O", 0.6291, 0.9322, 0.9107], ["N", 0.4622, 0.4335, 0.8021], ["O", 0.9511, 0.6651, 0.7225], ["N", 0.0104, 0.5697, 0.9554], ["O", 0.5657, 0.7229, 0.8669], ["O", 0.358, 0.008, 0.8145], ["O", 0.4932, 0.4789, 0.8935], ["Al", 0.6347, 0.9104, 0.8733], ["O", 0.684, 0.1136, 0.6896], ["O", 0.333, 0.5931, 0.9166], ["N", 0.951, 0.812, 0.8114], ["O", 0.982, 0.9981, 0.6371], ["Tm", 0.2224, 0.3151, 0.811], ["N", 0.9508, 0.5505, 0.8126], ["Al", 0.1618, 0.0867, 0.9407], ["Tm", 0.5148, 0.3528, 0.6651], ["Tm", 0.3214, 0.017, 0.7711], ["Tm", 0.9011, 0.3553, 0.937], ["N", 0.0086, 0.9577, 0.9576], ["O", 0.0584, 0.936, 0.6839], ["Tm", 0.5946, 0.0597, 0.9425], ["Tm", 0.7448, 0.8033, 0.8218], ["O", 0.1459, 0.3973, 0.962], ["O", 0.022, 0.5045, 0.7553], ["O", 0.1024, 0.9307, 0.751], ["Tm", 0.8105, 0.3145, 0.6647], ["Tm", 0.8343, 0.9566, 0.9356], ["Tm", 0.8233, 0.3602, 0.7848], ["N", 0.6197, 0.6099, 0.689], ["O", 0.5131, 0.5305, 0.639], ["N", 0.5052, 0.4916, 0.9553], ["N", 0.68, 0.2888, 0.9577], ["N", 0.8007, 0.9869, 0.854], ["O", 0.6304, 0.0324, 0.8038], ["N", 0.8198, 0.134, 0.954], ["O", 0.3457, 0.5511, 0.7129], ["O", 0.4508, 0.2405, 0.7501], ["Tm", 0.5337, 0.9176, 0.6769], ["O", 0.2834, 0.6325, 0.8343], ["Al", 0.156, 0.6679, 0.6586], ["Tm", 0.9949, 0.7025, 0.7743], ["O", 0.4558, 0.9638, 0.7465], ["Al", 0.5621, 0.3942, 0.7723], ["Al", 0.8439, 0.0285, 0.6542], ["O", 0.3275, 0.3226, 0.6911], ["Tm", 0.349, 0.5652, 0.8707], ["N", 0.5581, 0.7642, 0.7922], ["Al", 0.9058, 0.6603, 0.835], ["Tm", 0.6565, 0.9602, 0.7629], ["Tm", 0.5644, 0.6787, 0.9309], ["Al", 0.0263, 0.552, 0.719], ["O", 0.0057, 0.517, 0.6431], ["N", 0.7616, 0.7176, 0.9104], ["N", 0.6772, 0.859, 0.6465], ["Tm", 0.9416, 0.6763, 0.9147], ["O", 0.6577, 0.3548, 0.6971], ["O", 0.8345, 0.7077, 0.641], ["Tm", 0.3171, 0.3615, 0.7363], ["N", 0.7138, 0.5985, 0.8427], ["Tm", 0.3324, 0.5062, 0.6674], ["Tm", 0.345, 0.9526, 0.8897], ["Tm", 0.5961, 0.37, 0.929], ["Al", 0.0481, 0.052, 0.7646], ["Tm", 0.1531, 0.865, 0.711], ["O", 0.9512, 0.3947, 0.7001], ["O", 0.0358, 0.3268, 0.8024], ["Tm", 0.8644, 0.1273, 0.8167], ["O", 0.833, 0.1666, 0.6374], ["N", 0.546, 0.538, 0.7474], ["Tm", 0.3287, 0.719, 0.7401], ["N", 0.7564, 0.1863, 0.7509], ["O", 0.3131, 0.1956, 0.9596], ["O", 0.2534, 0.3536, 0.8577], ["O", 0.3692, 0.9953, 0.6909], ["O", 0.1816, 0.7951, 0.9133], ["Al", 0.6707, 0.6902, 0.6547], ["Tm", 0.8958, 0.4325, 0.8655], ["Al", 0.6583, 0.6275, 0.8783], ["O", 0.7948, 0.2638, 0.8356], ["O", 0.5509, 0.8128, 0.7209], ["O", 0.5281, 0.2966, 0.854], ["Al", 0.4766, 0.5827, 0.7815]]}, "structure_after_r2scan": {"lattice_angstrom": [[9.567, 5.524, 0.0], [-9.567, 5.524, 0.0], [0.0, 0.0, 46.68]], "sites_fractional": [["Ga", 0.0, 0.5029, 0.6028], ["Ga", 0.1679, 0.8329, 0.6011], ["Ga", 0.9986, 0.0042, 0.5972], ["Ga", 0.1654, 0.3346, 0.6033], ["Ga", 0.3318, 0.6692, 0.6023], ["Ga", 0.3309, 0.1666, 0.6034], ["Ga", 0.4988, 0.5031, 0.599], ["Ga", 0.6661, 0.8406, 0.6041], ["Ga", 0.4979, 0.0006, 0.6003], ["Ga", 0.6649, 0.3351, 0.5997], ["Ga", 0.8323, 0.6689, 0.6001], ["Ga", 0.8326, 0.1695, 0.5983], ["N", 0.1662, 0.6666, 0.5875], ["N", 0.3313, 0.001, 0.5869], ["N", 0.1674, 0.1712, 0.5874], ["N", 0.3305, 0.5023, 0.5881], ["N", 0.4992, 0.8328, 0.5881], ["N", 0.4968, 0.3347, 0.5873], ["N", 0.6673, 0.673, 0.5878], ["N", 0.8293, 0.0001, 0.5862], ["N", 0.6638, 0.1675, 0.5866], ["N", 0.8348, 0.5038, 0.5876], ["N", 0.0006, 0.8349, 0.5872], ["N", 0.002, 0.3383, 0.5878], ["Ga", 0.1667, 0.6665, 0.5458], ["Ga", 0.3329, 0.0005, 0.5456], ["Ga", 0.1683, 0.1686, 0.5456], ["Ga", 0.3321, 0.5003, 0.5459], ["Ga", 0.5001, 0.8328, 0.546], ["Ga", 0.4989, 0.3327, 0.5456], ["Ga", 0.6671, 0.6685, 0.5457], ["Ga", 0.8316, 0.9991, 0.5448], ["Ga", 0.6657, 0.1664, 0.545], ["Ga", 0.8343, 0.5007, 0.5456], ["Ga", 0.0006, 0.8331, 0.5452], ["Ga", 0.0015, 0.335, 0.5459], ["N", 0.0, 0.5, 0.5317], ["N", 0.1667, 0.8333, 0.5317], ["N", 0.0, 0.0, 0.5317], ["N", 0.1667, 0.3333, 0.5317], ["N", 0.3333, 0.6667, 0.5317], ["N", 0.3333, 0.1667, 0.5317], ["N", 0.5, 0.5, 0.5317], ["N", 0.6667, 0.8333, 0.5317], ["N", 0.5, 0.0, 0.5317], ["N", 0.6667, 0.3333, 0.5317], ["N", 0.8333, 0.6667, 0.5317], ["N", 0.8333, 0.1667, 0.5317], ["Ga", 0.0, 0.5, 0.4898], ["Ga", 0.1667, 0.8333, 0.4898], ["Ga", 0.0, 0.0, 0.4898], ["Ga", 0.1667, 0.3333, 0.4898], ["Ga", 0.3333, 0.6667, 0.4898], ["Ga", 0.3333, 0.1667, 0.4898], ["Ga", 0.5, 0.5, 0.4898], ["Ga", 0.6667, 0.8333, 0.4898], ["Ga", 0.5, 0.0, 0.4898], ["Ga", 0.6667, 0.3333, 0.4898], ["Ga", 0.8333, 0.6667, 0.4898], ["Ga", 0.8333, 0.1667, 0.4898], ["N", 0.1667, 0.6667, 0.4761], ["N", 0.3333, 1.0, 0.4761], ["N", 0.1667, 0.1667, 0.4761], ["N", 0.3333, 0.5, 0.4761], ["N", 0.5, 0.8333, 0.4761], ["N", 0.5, 0.3333, 0.4761], ["N", 0.6667, 0.6667, 0.4761], ["N", 0.8333, 1.0, 0.4761], ["N", 0.6667, 0.1667, 0.4761], ["N", 0.8333, 0.5, 0.4761], ["N", 0.0, 0.8333, 0.4761], ["N", 1.0, 0.3333, 0.4761], ["Ga", 0.1667, 0.6667, 0.4342], ["Ga", 0.3333, 1.0, 0.4342], ["Ga", 0.1667, 0.1667, 0.4342], ["Ga", 0.3333, 0.5, 0.4342], ["Ga", 0.5, 0.8333, 0.4342], ["Ga", 0.5, 0.3333, 0.4342], ["Ga", 0.6667, 0.6667, 0.4342], ["Ga", 0.8333, 1.0, 0.4342], ["Ga", 0.6667, 0.1667, 0.4342], ["Ga", 0.8333, 0.5, 0.4342], ["Ga", 0.0, 0.8333, 0.4342], ["Ga", 1.0, 0.3333, 0.4342], ["N", 0.0, 0.5, 0.4204], ["N", 0.1667, 0.8333, 0.4204], ["N", 0.0, 0.0, 0.4204], ["N", 0.1667, 0.3333, 0.4204], ["N", 0.3333, 0.6667, 0.4204], ["N", 0.3333, 0.1667, 0.4204], ["N", 0.5, 0.5, 0.4204], ["N", 0.6667, 0.8333, 0.4204], ["N", 0.5, 0.0, 0.4204], ["N", 0.6667, 0.3333, 0.4204], ["N", 0.8333, 0.6667, 0.4204], ["N", 0.8333, 0.1667, 0.4204], ["Ga", 0.0, 0.5, 0.3785], ["Ga", 0.1667, 0.8333, 0.3785], ["Ga", 0.0, 0.0, 0.3785], ["Ga", 0.1667, 0.3333, 0.3785], ["Ga", 0.3333, 0.6667, 0.3785], ["Ga", 0.3333, 0.1667, 0.3785], ["Ga", 0.5, 0.5, 0.3785], ["Ga", 0.6667, 0.8333, 0.3785], ["Ga", 0.5, 0.0, 0.3785], ["Ga", 0.6667, 0.3333, 0.3785], ["Ga", 0.8333, 0.6667, 0.3785], ["Ga", 0.8333, 0.1667, 0.3785], ["N", 0.1667, 0.6667, 0.3648], ["N", 0.3333, 1.0, 0.3648], ["N", 0.1667, 0.1667, 0.3648], ["N", 0.3333, 0.5, 0.3648], ["N", 0.5, 0.8333, 0.3648], ["N", 0.5, 0.3333, 0.3648], ["N", 0.6667, 0.6667, 0.3648], ["N", 0.8333, 1.0, 0.3648], ["N", 0.6667, 0.1667, 0.3648], ["N", 0.8333, 0.5, 0.3648], ["N", 0.0, 0.8333, 0.3648], ["N", 1.0, 0.3333, 0.3648], ["H", 0.3333, 1.0, 0.3429], ["H", 0.1667, 0.1667, 0.3429], ["H", 0.3333, 0.5, 0.3429], ["H", 0.5, 0.8333, 0.3429], ["H", 0.6667, 0.6667, 0.3429], ["H", 0.6667, 0.1667, 0.3429], ["H", 0.8333, 0.5, 0.3429], ["H", 0.0, 0.8333, 0.3429], ["H", 1.0, 0.3333, 0.3429], ["Ga", 0.9988, 0.5078, 0.9957], ["Ga", 0.1697, 0.8322, 0.0034], ["Ga", 0.0053, 0.9971, 0.9976], ["Ga", 0.1612, 0.346, 0.9995], ["Ga", 0.3503, 0.6863, 0.0015], ["Ga", 0.3338, 0.1749, 0.9989], ["Ga", 0.5033, 0.4959, 0.9961], ["Ga", 0.6744, 0.8333, 0.0023], ["Ga", 0.4855, 0.9785, 0.0022], ["Ga", 0.6657, 0.3184, 0.9972], ["Ga", 0.8332, 0.6617, 0.0061], ["Ga", 0.8304, 0.1567, 0.9953], ["N", 0.1704, 0.6661, 0.0136], ["N", 0.3298, 0.0042, 0.0137], ["N", 0.1657, 0.1741, 0.0123], ["N", 0.3387, 0.5072, 0.0122], ["N", 0.5134, 0.8336, 0.018], ["N", 0.5042, 0.3317, 0.0128], ["N", 0.6667, 0.6615, 0.0141], ["N", 0.8424, 1.0, 0.0135], ["N", 0.6601, 0.1498, 0.013], ["N", 0.83, 0.4933, 0.0133], ["N", 0.0018, 0.8292, 0.0145], ["N", 0.9894, 0.3346, 0.0121], ["Ga", 0.1663, 0.6647, 0.0558], ["Ga", 0.3338, 0.0023, 0.056], ["Ga", 0.1663, 0.1681, 0.0545], ["Ga", 0.3346, 0.5008, 0.0546], ["Ga", 0.5016, 0.8334, 0.0579], ["Ga", 0.5013, 0.3336, 0.0545], ["Ga", 0.6645, 0.6653, 0.056], ["Ga", 0.8351, 0.0017, 0.0549], ["Ga", 0.6668, 0.1644, 0.0546], ["Ga", 0.8328, 0.4968, 0.0554], ["Ga", 0.0005, 0.8344, 0.0566], ["Ga", 0.9973, 0.3328, 0.0541], ["N", 0.0, 0.5, 0.0693], ["N", 0.1667, 0.8333, 0.0693], ["N", 0.0, 0.0, 0.0693], ["N", 0.1667, 0.3333, 0.0693], ["N", 0.3333, 0.6667, 0.0693], ["N", 0.3333, 0.1667, 0.0693], ["N", 0.5, 0.5, 0.0693], ["N", 0.6667, 0.8333, 0.0693], ["N", 0.5, 0.0, 0.0693], ["N", 0.6667, 0.3333, 0.0693], ["N", 0.8333, 0.6667, 0.0693], ["N", 0.8333, 0.1667, 0.0693], ["Ga", 0.0, 0.5, 0.1113], ["Ga", 0.1667, 0.8333, 0.1113], ["Ga", 0.0, 0.0, 0.1113], ["Ga", 0.1667, 0.3333, 0.1113], ["Ga", 0.3333, 0.6667, 0.1113], ["Ga", 0.3333, 0.1667, 0.1113], ["Ga", 0.5, 0.5, 0.1113], ["Ga", 0.6667, 0.8333, 0.1113], ["Ga", 0.5, 0.0, 0.1113], ["Ga", 0.6667, 0.3333, 0.1113], ["Ga", 0.8333, 0.6667, 0.1113], ["Ga", 0.8333, 0.1667, 0.1113], ["N", 0.1667, 0.6667, 0.125], ["N", 0.3333, 1.0, 0.125], ["N", 0.1667, 0.1667, 0.125], ["N", 0.3333, 0.5, 0.125], ["N", 0.5, 0.8333, 0.125], ["N", 0.5, 0.3333, 0.125], ["N", 0.6667, 0.6667, 0.125], ["N", 0.8333, 1.0, 0.125], ["N", 0.6667, 0.1667, 0.125], ["N", 0.8333, 0.5, 0.125], ["N", 0.0, 0.8333, 0.125], ["N", 1.0, 0.3333, 0.125], ["Ga", 0.1667, 0.6667, 0.1669], ["Ga", 0.3333, 1.0, 0.1669], ["Ga", 0.1667, 0.1667, 0.1669], ["Ga", 0.3333, 0.5, 0.1669], ["Ga", 0.5, 0.8333, 0.1669], ["Ga", 0.5, 0.3333, 0.1669], ["Ga", 0.6667, 0.6667, 0.1669], ["Ga", 0.8333, 1.0, 0.1669], ["Ga", 0.6667, 0.1667, 0.1669], ["Ga", 0.8333, 0.5, 0.1669], ["Ga", 0.0, 0.8333, 0.1669], ["Ga", 1.0, 0.3333, 0.1669], ["N", 0.0, 0.5, 0.1806], ["N", 0.1667, 0.8333, 0.1806], ["N", 0.0, 0.0, 0.1806], ["N", 0.1667, 0.3333, 0.1806], ["N", 0.3333, 0.6667, 0.1806], ["N", 0.3333, 0.1667, 0.1806], ["N", 0.5, 0.5, 0.1806], ["N", 0.6667, 0.8333, 0.1806], ["N", 0.5, 0.0, 0.1806], ["N", 0.6667, 0.3333, 0.1806], ["N", 0.8333, 0.6667, 0.1806], ["N", 0.8333, 0.1667, 0.1806], ["Ga", 0.0, 0.5, 0.2226], ["Ga", 0.1667, 0.8333, 0.2226], ["Ga", 0.0, 0.0, 0.2226], ["Ga", 0.1667, 0.3333, 0.2226], ["Ga", 0.3333, 0.6667, 0.2226], ["Ga", 0.3333, 0.1667, 0.2226], ["Ga", 0.5, 0.5, 0.2226], ["Ga", 0.6667, 0.8333, 0.2226], ["Ga", 0.5, 0.0, 0.2226], ["Ga", 0.6667, 0.3333, 0.2226], ["Ga", 0.8333, 0.6667, 0.2226], ["Ga", 0.8333, 0.1667, 0.2226], ["N", 0.1667, 0.6667, 0.2363], ["N", 0.3333, 1.0, 0.2363], ["N", 0.1667, 0.1667, 0.2363], ["N", 0.3333, 0.5, 0.2363], ["N", 0.5, 0.8333, 0.2363], ["N", 0.5, 0.3333, 0.2363], ["N", 0.6667, 0.6667, 0.2363], ["N", 0.8333, 1.0, 0.2363], ["N", 0.6667, 0.1667, 0.2363], ["N", 0.8333, 0.5, 0.2363], ["N", 0.0, 0.8333, 0.2363], ["N", 1.0, 0.3333, 0.2363], ["H", 0.3333, 1.0, 0.2581], ["H", 0.1667, 0.1667, 0.2581], ["H", 0.3333, 0.5, 0.2581], ["H", 0.5, 0.8333, 0.2581], ["H", 0.6667, 0.6667, 0.2581], ["H", 0.6667, 0.1667, 0.2581], ["H", 0.8333, 0.5, 0.2581], ["H", 0.0, 0.8333, 0.2581], ["H", 1.0, 0.3333, 0.2581], ["O", 0.1083, 0.1859, 0.7388], ["N", 0.3964, 0.8477, 0.9681], ["N", 0.1921, 0.6754, 0.6984], ["N", 0.1577, 0.8256, 0.6428], ["Tm", 0.3534, 0.2393, 0.8788], ["O", 0.8836, 0.9987, 0.7752], ["Tm", 0.7334, 0.5339, 0.7201], ["Al", 0.0033, 0.8483, 0.651], ["O", 0.4982, 0.9245, 0.8594], ["O", 0.2012, 0.1168, 0.7884], ["O", 0.478, 0.1268, 0.9121], ["O", 0.4693, 0.9783, 0.6392], ["O", 0.6242, 0.3056, 0.8025], ["O", 0.9806, 0.6483, 0.8701], ["Tm", 0.145, 0.5391, 0.7976], ["O", 0.7994, 0.4348, 0.9069], ["Tm", 0.1494, 0.1552, 0.6702], ["Tm", 0.4225, 0.8233, 0.8137], ["N", 0.3294, 0.1547, 0.6437], ["O", 0.9382, 0.1059, 0.6855], ["O", 0.2494, 0.0233, 0.8674], ["O", 0.7571, 0.4738, 0.7625], ["O", 0.07, 0.1224, 0.834], ["Al", 0.5923, 0.4141, 0.8288], ["Tm", 0.2291, 0.6699, 0.9431], ["O", 0.2981, 0.4879, 0.773], ["O", 0.6768, 0.8217, 0.9633], ["Tm", 0.575, 0.1336, 0.8331], ["Al", 0.5411, 0.6362, 0.7188], ["Tm", 0.5859, 0.1563, 0.7243], ["Tm", 0.2935, 0.382, 0.9361], ["N", 0.2318, 0.7582, 0.7771], ["O", 0.6714, 0.3427, 0.6385], ["Tm", 0.1431, 0.9801, 0.8271], ["O", 0.1827, 0.3341, 0.643], ["O", 0.9904, 0.3406, 0.8923], ["Tm", 0.9335, 0.2145, 0.724], ["N", 0.166, 0.1773, 0.91], ["O", 0.3112, 0.6616, 0.6432], ["Al", 0.3297, 0.9956, 0.6538], ["Tm", 0.031, 0.1817, 0.8755], ["O", 0.6251, 0.9184, 0.9114], ["N", 0.4726, 0.4252, 0.8034], ["O", 0.9579, 0.6556, 0.7227], ["N", 0.0057, 0.5638, 0.9563], ["O", 0.5765, 0.7131, 0.8676], ["O", 0.363, 0.9981, 0.8147], ["O", 0.4943, 0.4655, 0.8944], ["Al", 0.6399, 0.9007, 0.8739], ["O", 0.6806, 0.1022, 0.6883], ["O", 0.3364, 0.5861, 0.9158], ["N", 0.9512, 0.8007, 0.8121], ["O", 0.9829, 0.9945, 0.6375], ["Tm", 0.228, 0.3067, 0.81], ["N", 0.9547, 0.538, 0.8134], ["Al", 0.1654, 0.0784, 0.9406], ["Tm", 0.5171, 0.3487, 0.6652], ["Tm", 0.324, 0.0044, 0.7713], ["Tm", 0.8999, 0.3482, 0.937], ["N", 0.0133, 0.9535, 0.9587], ["O", 0.0564, 0.9287, 0.6842], ["Tm", 0.5925, 0.0472, 0.9428], ["Tm", 0.7425, 0.784, 0.8242], ["O", 0.154, 0.4029, 0.9616], ["O", 0.03, 0.4922, 0.7544], ["O", 0.106, 0.9189, 0.7512], ["Tm", 0.8085, 0.3052, 0.6651], ["Tm", 0.8406, 0.9515, 0.9354], ["Tm", 0.8275, 0.346, 0.7852], ["N", 0.6224, 0.6005, 0.6891], ["O", 0.5142, 0.5267, 0.6391], ["N", 0.5046, 0.4855, 0.956], ["N", 0.6803, 0.281, 0.9587], ["N", 0.81, 0.9806, 0.8565], ["O", 0.6369, 0.0205, 0.8037], ["N", 0.8208, 0.1268, 0.9545], ["O", 0.3525, 0.5439, 0.7143], ["O", 0.4575, 0.2344, 0.7503], ["Tm", 0.5284, 0.9059, 0.677], ["O", 0.2887, 0.624, 0.8342], ["Al", 0.1573, 0.6617, 0.6582], ["Tm", 0.9947, 0.6891, 0.7744], ["O", 0.4581, 0.9519, 0.7456], ["Al", 0.5705, 0.3862, 0.773], ["Al", 0.8424, 0.0232, 0.6547], ["O", 0.3308, 0.3183, 0.6908], ["Tm", 0.3559, 0.5578, 0.8701], ["N", 0.5637, 0.7525, 0.793], ["Al", 0.9126, 0.6506, 0.8354], ["Tm", 0.6638, 0.9482, 0.7623], ["Tm", 0.5667, 0.6753, 0.9312], ["Al", 0.0325, 0.5431, 0.7184], ["O", 0.0063, 0.5121, 0.6429], ["N", 0.7655, 0.7099, 0.9117], ["N", 0.677, 0.8525, 0.6467], ["Tm", 0.944, 0.6663, 0.915], ["O", 0.6599, 0.3452, 0.6964], ["O", 0.8361, 0.7035, 0.641], ["Tm", 0.3266, 0.3512, 0.7365], ["N", 0.7208, 0.5833, 0.8448], ["Tm", 0.3355, 0.5044, 0.6682], ["Tm", 0.3472, 0.9372, 0.8894], ["Tm", 0.593, 0.3565, 0.9295], ["Al", 0.0558, 0.0437, 0.7634], ["Tm", 0.1541, 0.8561, 0.7106], ["O", 0.9534, 0.3866, 0.6997], ["O", 0.0352, 0.3125, 0.8019], ["Tm", 0.8681, 0.1119, 0.8165], ["O", 0.835, 0.1609, 0.6372], ["N", 0.5546, 0.5309, 0.7482], ["Tm", 0.3342, 0.7134, 0.7395], ["N", 0.758, 0.1753, 0.7503], ["O", 0.3182, 0.1894, 0.9591], ["O", 0.2569, 0.3455, 0.8574], ["O", 0.3684, 0.9868, 0.6905], ["O", 0.1846, 0.785, 0.9144], ["Al", 0.6722, 0.6842, 0.6551], ["Tm", 0.8929, 0.4214, 0.8653], ["Al", 0.6631, 0.6127, 0.8799], ["O", 0.8, 0.2484, 0.8363], ["O", 0.5581, 0.8044, 0.7211], ["O", 0.5359, 0.2842, 0.8554], ["Al", 0.4833, 0.571, 0.782]]}, "definitions": "The barrier for holes is the channel's valence edge less the insulator's, and that for electrons is the insulator's conduction edge less the channel's. By our own rule, the glass's valence edge passes over one filled level for every 20 anions, which in oxides usually puts it 0.2 to 0.7 eV under the highest, and with nitrogen can put it further. Its conduction edge passes over up to as many empty levels that are spread over fewer than ten atoms.", "run_times": ["r²SCAN and HSE06 on the channel's crystal in our DFT code (4 atoms): 11 s on 16 vCPUs (Intel Xeon).", "melt, quench and vibrations of the glass with PET-MAD, 6 runs (106 atoms): 1,789 to 2,173 s each on 4 vCPUs (AMD EPYC).", "r²SCAN relaxation of the glass in our DFT code, 6 runs (106 atoms): 152 to 330 s each on 16 vCPUs (AMD EPYC, Intel Xeon).", "levels of the glass in our DFT code, once with HSE06 and twice with dielectric-dependent PBE0, 6 runs (106 atoms): 190 to 588 s each on 16 vCPUs (AMD EPYC, Intel Xeon).", "melt and quench of the insulator on the channel with PET-MAD, 10 runs (291 atoms): 1,271 to 1,626 s each on 16 vCPUs (AMD EPYC).", "r²SCAN relaxation of the stack in our DFT code, 10 runs (381 atoms): 532 to 1,026 s each on 16 vCPUs (AMD EPYC, Intel Xeon)."]}